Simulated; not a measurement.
{"formula": "Mn6FeSnN2", "space_group": "P4/mmm", "property": "magnetic ground state among collinear orders", "method": {"name": "r²SCAN", "program": "dft", "known_error": "On metals of V to Ni other than oxides and halides in our tests, it told rightly whether a magnet has a net moment or is an antiferromagnet in 82 of 96, made strong magnets' net moments 14% too large on average, and gave moments to 13 of 22 that have no magnetic order. Its competing phases and elements may have used any of our builds. Put on one zero, their energies agreed within 0.13 meV per atom in nine of ten, but about one magnetic run in fifty ended in another state."}, "notes": ["The moments are spins alone, and a site's is that within a sphere whose radius is about 0.4 of its atom's shortest bond.", "A label such as Mn1 counts that element's sites, in the structure's order.", "The values with spin–orbit coupling rest on a further run, with no atom moved and the spins started along c. All the others leave it out.", "Moments that are too large can reverse the polarisation's sign, as they do in iron.", "In our tests r²SCAN made most magnetic metals' net moments too large, a few by over half. A weak moment can be several times too large, and even a large one may not be real.", "r²SCAN's large moments on Mn made several metals' volumes over 5% too large in our tests.", "r²SCAN puts the magnetic metals Cr, Fe and Co too low in energy beside many of their compounds, so this crystal's energy above the hull may be too high."], "caution": "Some of these results are doubtful; see the notes after them.", "structure": {"cell": {"a": 4.027, "c": 7.948}, "sites": [["Mn", "1a", 0, 0, 0], ["Mn", "1b", 0, 0, 0.5], ["Mn", "4i", 0, 0.5, 0.2367], ["Fe", "1c", 0.5, 0.5, 0], ["Sn", "1d", 0.5, 0.5, 0.5], ["N", "2g", 0, 0, 0.2515]], "relaxed_in": "r²SCAN", "starting_structure": "a calculated one, made by putting other elements into a structure from the Materials Project or the Crystallography Open Database and relaxing it with the learned potential PET-OMat"}, "values": {"magnetic_order": "ferrimagnetic", "kind_of_order_is_decided_in_this_method": true, "net_moment_μB_per_formula_unit": 17.3, "magnetisation_T": 1.56, "site_moments_μB": {"Mn1": 3.17, "Mn2": -2.75, "Mn3": 3.17, "Fe": 3.03, "N": -0.05}, "spin_polarisation_at_fermi_level_percent": -6, "with_spin_orbit": {"sizes_of_spin_moments_μB": {"Mn": {"from": 2.75, "to": 3.16}, "Fe": 3.02}, "net_spin_moment_μB_per_formula_unit": 17.23}, "without_it_on_the_same_k_points": {"sizes_of_spin_moments_μB": {"Mn": {"from": 2.75, "to": 3.16}, "Fe": 3.02}, "net_spin_moment_μB_per_formula_unit": 17.24}, "list_of_orders": [{"order": "the ground state's order (spins opposed in none of the Mn1–Mn3 pairs at 2.74 Å, all of the Mn2–Mn3 pairs at 2.97 Å, all of the Mn1–Mn2 pairs at 4.02 Å and none of the bridged Mn3–Mn3 pairs at 4.03 Å)", "energy_meV_per_magnetic_atom": -19.5}, {"order": "spins opposed in all of the Mn1–Mn3 pairs at 2.74 Å, all of the Mn2–Mn3 pairs at 2.97 Å, none of the Mn1–Mn2 pairs at 4.02 Å and none of the bridged Mn3–Mn3 pairs at 4.03 Å", "energy_meV_per_magnetic_atom": -18.1}, {"order": "parallel spins", "energy_meV_per_magnetic_atom": 0}, {"order": "spins opposed in half of the Mn1–Mn3 pairs at 2.74 Å, half of the Mn2–Mn3 pairs at 2.97 Å, all of the Mn1–Mn2 pairs at 4.02 Å and all of the bridged Mn3–Mn3 pairs at 4.03 Å", "energy_meV_per_magnetic_atom": 92}]}, "ground_state": {"method": "r²SCAN", "program": "dft", "energy_above_hull_meV_per_atom": 23}, "notes_on_the_results": {"notes": ["By their coarse meshes of k-points, the list's energies can be several meV off.", "The polarisation is averaged over about 0.1 eV, and is negative since it favours the minority spin.", "Spins are parallel out to 2.85 Å, and opposed in all of the Mn2–Mn3 pairs at 2.90 Å and in none of the Mn3–Mn3 pairs at 3.76 Å. The pairs that N bridges at over 140° are Mn–N–Mn at 3.97 Å (180°), all opposed; and Mn–N–Mn at 4.03 Å (173°), all parallel.", "This is the lowest state found from 34 collinear starts. The list's distances and energies, per Mn or Fe atom, are from rougher runs with fewer k-points, on the structure relaxed from parallel spins. With the two compared states relaxed and with the full k-points, this state lies 28 meV per Mn or Fe atom below parallel spins. The list leaves out further states, from +2.0 up."]}}